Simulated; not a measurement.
{"formula": "CuRhAsO6", "space_group": "P-31c", "property": "magnetic ground state among collinear orders", "method": {"name": "r²SCAN", "program": "dft", "known_error": "On oxides and halides that come out as metals without a U in our tests, it told rightly whether a magnet has a net moment or is an antiferromagnet in 25 of 44, and gave moments to 32 of 38 that have no magnetic order. Its competing phases and elements may have used any of our builds. Put on one zero, their energies agreed within 0.13 meV per atom in nine of ten, but about one magnetic run in fifty ended in another state."}, "notes": ["The moments are spins alone, and a site's is that within a sphere whose radius is about 0.4 of its atom's shortest bond. That holds only a third to three quarters of a 4d or 5d ion's spin.", "r²SCAN binds monovalent Cu in oxides too weakly against divalent Cu and the metal, by about 0.1 eV for each Cu atom in our test against measurement. So it makes Cu₂O unstable against CuO and Cu, though the real one is stable.", "Without a U, r²SCAN can turn an insulating oxide or halide with moments into a metal.", "r²SCAN can give a metal moments that are too large, or that the real one lacks, and can choose the wrong order."], "caution": "Some of these results are doubtful; see the notes after them.", "structure": {"cell": {"a": 4.926, "c": 8.56}, "sites": [["Cu", "2b", 0, 0, 0], ["Rh", "2c", "1/3", "2/3", 0.25], ["As", "2d", "2/3", "1/3", 0.25], ["O", "12i", 0.0177, 0.3601, 0.6312]], "relaxed_in": "r²SCAN", "starting_structure": "a calculated one from the Alexandria database"}, "values": {"magnetic_order": "ferromagnetic", "kind_of_order_is_decided_in_this_method": true, "net_moment_μB_per_formula_unit": 3.0, "magnetisation_T": 0.39, "site_moments_μB": {"Cu": 0.85, "Rh": 0.65, "O": 0.21}, "spin_polarisation_at_fermi_level_percent": -99, "whole_band_gap_of_the_insulating_spin_eV": 2.95, "list_of_orders": [{"order": "parallel spins", "energy_meV_per_magnetic_atom": 0}, {"order": "spins opposed in half of the Cu–Rh pairs at 3.56 Å, all of the Cu–Cu pairs at 4.28 Å and none of the Rh–Rh pairs at 5.14 Å (0.4 μB on Rh)", "energy_meV_per_magnetic_atom": 31}, {"order": "spins opposed in half of the Cu–Rh pairs at 3.56 Å, all of the Cu–Cu pairs at 4.28 Å and all of the Rh–Rh pairs at 5.14 Å (0.5 μB on Rh)", "energy_meV_per_magnetic_atom": 32}]}, "ground_state": {"method": "r²SCAN", "program": "dft", "energy_above_hull_meV_per_atom": 101}, "notes_on_the_results": {"notes": ["By their coarse meshes of k-points, the list's energies can be several meV off.", "The polarisation is averaged over about 0.1 eV, and is negative since it favours the minority spin.", "This is the lowest state found from ten collinear starts. The list's distances and energies, per Cu or Rh atom, are from rougher runs with fewer k-points, on the structure relaxed from parallel spins. With the two compared states relaxed and with the full k-points, the best other state lies 27 meV per Cu or Rh atom higher. The list leaves out further states, from +41 up.", "The Cu and Rh ions lie on a symmetry axis and, by a rough count from the net moment, may have their d level partly filled, and no run started from a Jahn–Teller distortion that alternates from ion to ion. So r²SCAN could have missed a gap that needs such a distortion, or an order of the orbitals or charges.", "It is a half-metal, with its gap in the majority spin.", "The ground state leaves out spin–orbit coupling, which is strong on Rh, and can change or remove the moments, and with them the order and any gap."]}}